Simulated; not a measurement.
{"formula": "CoPdSn4", "space_group": "P4/mmm", "property": "plasma frequency and Fermi velocity", "method": {"name": "r²SCAN", "program": "The DFT code and BoltzTraP2 26.3.1", "known_error": "In our tests on 28 metals, its plasma frequencies missed the measured ones by 13% in the median and were mostly too high, most of all in the magnets Fe and FeSn, at 1.7 and 2.6 times the measured."}, "notes": ["BoltzTraP2 interpolated the bands from 1352 irreducible k-points. The sums over the Fermi surface are at 300 K, without spin–orbit coupling. The plasma frequency is Drude's, unscreened. All electrons are taken to have one mean free path λ, which isn't calculated. Correlations that make electrons heavier are left out.", "These are the figures of the magnetic order that is given, and can change much with that order.", "The remaining notes are on the crystal's structure and ground state.", "r²SCAN puts the magnetic metals Cr, Fe and Co too low in energy beside many of their compounds, so one that has been made can seem unstable, most of all where that element is among its competing phases. r²SCAN puts grey tin, the reference for Sn, about 0.1 eV per atom too far below white tin, the metal (against the real difference in Mehl et al., arXiv:2010.07168). So a metal's formation energy can be about 0.1 eV too high for each Sn atom, as our fit to measured intermetallics also finds, with a wide scatter. That changes its energy above the hull only where elemental Sn is a competing phase."], "caution": "The crystal's structure or ground state is in some doubt; see the notes after the results.", "values": {"plasma_frequency_eV": 4.69, "rms_fermi_velocity_1e5_m_per_s": 6.56, "resistivity_times_mean_free_path_1e-16_ohm_m2": 16.9, "lowest_plasma_frequency_eV": 4.27, "highest_plasma_frequency_eV": 4.89, "resistivity_times_mean_free_path_along_best_axis_1e-16_ohm_m2": 16.2, "resistivity_times_mean_free_path_along_worst_axis_1e-16_ohm_m2": 18.6}, "structure": {"cell": {"a": 4.434, "c": 6.388}, "sites": [["Co", "1a", 0, 0, 0], ["Pd", "1d", 0.5, 0.5, 0.5], ["Sn", "4i", 0, 0.5, 0.2378]], "relaxed_in": "r²SCAN", "starting_structure": "a calculated one from the Alexandria database"}, "ground_state": {"method": "r²SCAN", "program": "dft", "energy_above_hull_meV_per_atom": 29, "magnetic_order": "antiferromagnetic", "kind_of_order_is_decided_in_this_method": false}, "notes_on_the_results": {"notes": ["The plasma frequency is 4.89 eV in the ab plane and 4.27 along c, with a root mean square of 4.69. On their own k-mesh, these sums have 0.41 states per eV and atom at the Fermi level.", "The resistivity times λ is 16.2 × 10⁻¹⁶ Ω m² in the ab plane and 18.6 along c, with a harmonic mean of 16.9.", "The remaining notes are on the crystal's structure and ground state.", "The magnetic order is undecided, since the lowest states are too close to rank with confidence. Only some starts reach its moments, and DFT often gives such a metal moments that the real one lacks, so this one's may not be real."]}, "run_times": {"this_property": ["r²SCAN single point with band energies, 11 runs (12 atoms, 400 k-points, spin-polarised): from 27 s (bands at 38 k-points) to 77 s (bands at 320 k-points) on 16 vCPUs (AMD EPYC), summing to 11 min.", "BoltzTraP2, band interpolation and Boltzmann transport, 5 runs (12 atoms, 14 bands): from 10 s (38 irreducible k-points) to 26 s (1,352 irreducible k-points) on 4 vCPUs (AMD EPYC), summing to 91 s.", "Together these used 2.9 vCPU-hours."]}}